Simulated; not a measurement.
{"formula": "BiSn4TeSe2", "space_group": "P2/m", "property": "orbital make-up of the electronic states", "method": {"name": "r²SCAN+rVV10, with Löwdin's projections of the states", "program": "our DFT code", "known_error": "In our tests on 61 crystals, our DFT code and VASP agreed within 0.05 eV on a centre and 1 point on a share nine times in ten, but another choice of orbitals often changes a share by 10 to 60% of itself, and typically moves a centre by 0.1 eV, or by 0.3 for an early metal's d and 0.7 for a metal's p."}, "notes": ["Our DFT code projects the states on free atoms' orbitals, made orthogonal by Löwdin's method, and our own script averages over energy, so counts and shares are approximate.", "A shell's centre is the mean energy of the middle 80% of its filled states, over all its element's atoms, and its marks are the means around their 10% and 90% points. Its count includes its share of the bonds, so a formally empty shell has one too.", "Energies are from the Fermi level, and states are counted down to −17 eV. A shell may have gaps between its marks, so its centre is a mean and needn't be a level. Weight in a distant band can pull a mark far out, and the centre too.", "Densities of states are of both spins, and are converged to about 5%, except beside narrow peaks and in dips. Those at the Fermi level are averaged over about 0.1 eV, so beside a steep edge they take in its tail.", "The rest of the states lies in shells that aren't named, such as most elements' outer s, or in no orbital, as between the atoms.", "These states are calculated without spin–orbit coupling, which would split Bi 6p, Se 4p, Sn 5p and Te 5p."], "values": {"filled_shells": {"Bi 6s": {"electrons_per_atom": 1.7, "centre_eV": -10.71, "lower_mark_eV": -11.7, "upper_mark_eV": -5.9}, "Bi 6p": {"electrons_per_atom": 3.4, "centre_eV": -2.49, "lower_mark_eV": -7.2, "upper_mark_eV": -0.3}, "Sn 5s": {"electrons_per_atom": 1.8, "centre_eV": -6.28, "lower_mark_eV": -9.2, "upper_mark_eV": -1.1}, "Sn 5p": {"electrons_per_atom": 2.0, "centre_eV": null, "lower_mark_eV": null, "upper_mark_eV": -0.8}, "Te 5s": {"electrons_per_atom": 1.8, "centre_eV": -11.47, "lower_mark_eV": -12.2, "upper_mark_eV": -7.3}, "Te 5p": {"electrons_per_atom": 4.3, "centre_eV": -2.98, "lower_mark_eV": -6.6, "upper_mark_eV": -1.0}, "Se 4p": {"electrons_per_atom": 4.4, "centre_eV": -3.3, "lower_mark_eV": -6.6, "upper_mark_eV": -1.0}}, "states_at_the_fermi_level_per_eV_per_atom": 0.45, "mean_states_per_eV_per_atom_in_ranges_from_the_fermi_level": {"−1.5 to 0 eV": 0.52, "−0.3 to 0 eV": 0.58, "0 to 0.3 eV": 0.33, "0 to 1.5 eV": 0.28}, "shares_at_the_fermi_level_percent": {"Sn 5p": 25, "Se 4p": 22, "Bi 6p": 22, "Sn 5s": 20, "Te 5p": 6, "Bi 6s": 1, "the rest": 4}, "states_at_the_fermi_level_per_eV_per_atom_of_its_element": {"Bi 6s": 0.02, "Bi 6p": 0.77, "Sn 5s": 0.18, "Sn 5p": 0.22, "Te 5s": 0.015, "Te 5p": 0.23, "Se 4p": 0.4}}, "structure": {"cell": {"a": 7.467, "b": 4.322, "c": 7.547, "beta": 109.17}, "sites": [["Bi", "1a", 0, 0, 0], ["Sn", "2m", 0.2653, 0, 0.7567], ["Sn", "2n", 0.2611, 0.5, 0.2504], ["Te", "1f", 0, 0.5, 0.5], ["Se", "1e", 0.5, 0.5, 0], ["Se", "1g", 0.5, 0, 0.5]], "relaxed_in": "r²SCAN+rVV10", "starting_structure": "a calculated one from the Alexandria database"}, "ground_state": {"method": "r²SCAN+rVV10", "program": "our DFT code", "energy_above_hull_meV_per_atom": 95, "magnetic_order": "none"}, "notes_on_the_results": {"notes": ["Part of Sn 5p lies far down, among the s bands, which pull its lower mark down to −11.3 eV, and can pull its centre too, which comes out at −3.70 eV, so neither is given as a value.", "Within 1.5 eV of the Fermi level the density of states, per eV and atom and averaged over about 0.1 eV, is highest (0.74) at +1.35 eV. Within 1.5 eV of the Fermi level it is lowest (0.014) at +0.65 eV."]}, "run_times": {"this_property": ["Our DFT code, r²SCAN+rVV10 single point with density of states (8 atoms, 200 k-points, 1,350-point k-mesh for the density of states): 34 s on 16 vCPUs (AMD EPYC)."]}}